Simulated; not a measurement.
{"formula": "Hg(NO3)(OH)", "space_group": "P2_1/c", "property": "point defect", "of": {"defect": "O vacancy", "site": ["O", "4e", 0.4434, 0.2005, 0.4961]}, "method": {"name": "DD-RSH-CAM supercell at one k-point, with the atoms held where r²SCAN+rVV10 left them after a search in PBEsol, and corrected for its size", "program": "VASP 6.6.1, with our DFT code for the band gap and the permittivities, and pydefect 0.10.1 for the correction", "known_error": "Seven anion vacancies' levels were 0.2 eV from measured ones on average."}, "notes": ["The remaining notes are on the crystal's structure and ground state.", "The gap in r²SCAN+rVV10 is typically 20 to 30% too narrow, by our tests."], "caution": "Some of these results are doubtful; see the notes after them.", "values": {"host_band_gap_eV": 5.86, "stable_charges": [2, 1, 0], "further_charges_may_be_stable": true, "transition_levels": [{"charges": "+2/+1", "above_valence_band_eV": 1.31, "below_conduction_band_eV": 4.55}, {"charges": "+1/0", "above_valence_band_eV": 2.63, "below_conduction_band_eV": 3.23}]}, "structure": {"cell": {"a": 6.517, "b": 7.163, "c": 7.621, "beta": 114.42}, "sites": [["Hg", "4e", 0.004, 0.1311, 0.2725], ["N", "4e", 0.4135, 0.159, 0.0811], ["H", "4e", 0.2754, 0.6358, 0.9502], ["O", "4e", 0.1095, 0.6305, 0.9024], ["O", "4e", 0.213, 0.1049, 0.0384], ["O", "4e", 0.4266, 0.5722, 0.2977], ["O", "4e", 0.4434, 0.2005, 0.4961]], "relaxed_in": "r²SCAN+rVV10", "starting_structure": "a calculated one from the Materials Project"}, "ground_state": {"method": "r²SCAN+rVV10", "program": "our DFT code", "energy_above_hull_meV_per_atom": 0, "magnetic_order": "none"}, "notes_on_the_results": {"notes": ["Charges from +2 to 0 were calculated, in a supercell of 84 atoms whose images lie 9.7 Å apart. There, at one mean-value k-point, away from Γ, VASP relaxed seven defect structures with PBEsol, and then, with r²SCAN+rVV10, the best at each charge that the defect held. A relaxation stops, often at its first step in the second functional, once it is predicted to gain under 4 meV more in the first or 8 meV in the second, and that gain is counted. One that runs out of steps may have up to 50 meV left. The size correction (after Kumagai and Oba) uses a static permittivity of 6.5 to 9.4 by axis. Of two sites it is on the one that is lowest at a charge of +2, by 0.11 eV in PBEsol. Its other charges were started only there, and on another site its levels may differ. Of the four sites that O has, only three were calculated.", "VASP then ran DD-RSH-CAM on three of the defect's structures and on the perfect cell, with the atoms held. Those are the states that were stable in r²SCAN or might become so, and the hybrid hasn't tested any other charge. The valence-band top is the perfect cell's highest level, moved by r²SCAN's step from its k-point to the true top, and the gap of 5.9 eV is DD-RSH-CAM's by our DFT code. These values leave out spin–orbit coupling, which narrows the ground state's gap by 0.03 eV. DD-RSH-CAM's share of exact exchange falls from 100% at short range to 30% at long range, which is the inverse of the crystal's electronic permittivity, and is half way between at 0.3 Å.", "As the Fermi level rises through the gap, the defect's charge goes from +2 to +1, then 0. (+2/+1) lies 1.31 eV above the valence-band top and 4.55 eV below the conduction-band bottom. (+1/0) lies 2.63 eV above the valence-band top and 3.23 eV below the conduction-band bottom. No negative state was found to be stable in the gap.", "Counting from the valence-band top, the study from r²SCAN+rVV10's energies, in HSE06's gap of 3.8 eV, has (+2/+1) at 0.36 eV; (+1/0) at 1.41 eV. That puts (+2/+1) 3.43 eV and (+1/0) 2.37 eV below HSE06's conduction-band bottom.", "At a charge of +2, its nearest N (at first 1.25 Å away) moves about 0.65 Å outwards. At a charge of +1, with one unpaired electron and 96% of the atoms' spin on one N and two O, one O atom nearby moves 1.9 Å, into the empty site (so that the vacancy is then on that atom's site), and then has 1 N at 1.21 Å. At a charge of 0, its nearest N (at first 1.25 Å away) moves about 0.25 Å inwards.", "At a charge of +1, DD-RSH-CAM leaves a force of 4.1 eV/Å, net of any in the perfect cell, on an atom, so that state might gain up to some tenths of an eV by relaxing.", "It didn't settle on every site, so a lower one may have been missed. No run was made at a negative charge, since the search stops where PBEsol shows no level of the defect's own for more electrons, so such a state isn't ruled out.", "At a charge of +1 the vacancy has moved from the site that is named to a neighbouring one, which may be of another kind. Only the nearest neighbours are listed, so longer bonds may be left out.", "In the study in r²SCAN, the last hole at a charge of +2 is bound hardly more deeply, if at all, than one that traps itself in the perfect crystal, which gains 0.84 eV with its self-interaction avoided. So it may belong or pass to the host, and that charge may not be stable. In our tests on nine oxides of Zn, Cd or main-group metals, DD-RSH-CAM's gap was always wider than the measured one, by 0.7 eV on average. So this gap may be too wide, and levels may lie nearer one edge or both than is given."]}, "run_times": {"this_property": ["Our DFT code, r²SCAN DFPT permittivity and Born charges with their ground state (28 atoms, 48 k-points, further k-points of its own for the field's response): 75 s on 4 vCPUs (AMD EPYC 9R45).", "Our DFT code, RPA@r²SCAN dielectric matrix at one q-point with its ground state (28 atoms, 2 k-points, 1,351 empty bands, 150 eV screening cutoff): 27 s on 16 vCPUs (AMD EPYC).", "Our DFT code, DD-RSH-CAM single point (28 atoms, 36 k-points): 2.1 min on 16 vCPUs (AMD EPYC).", "Our DFT code, DD-RSH-CAM's screened stand-in single point with band energies (28 atoms, 36 k-points, bands at 1 k-point): 3.7 min on 16 vCPUs (Intel Xeon).", "Our DFT code, r²SCAN single point (28 atoms, 36 k-points): 7 s on 4 vCPUs (AMD EPYC 9R45).", "Our DFT code, r²SCAN single point (28 atoms, 120 k-points): 10 s on 16 vCPUs (AMD EPYC).", "Our DFT code, r²SCAN single point with band energies, 2 runs (28 atoms, 36 k-points): 8 s (bands at 16 k-points) and 14 s (bands at 92 k-points) on 16 vCPUs (AMD EPYC).", "Our DFT code, HSE06 single point with band energies (28 atoms, 36 k-points, bands at 1 k-point): 3.2 min on 16 vCPUs (Intel Xeon).", "Our DFT code, r²SCAN single point with band energies (28 atoms, 60 k-points, bands at 4 k-points): 12 s on 16 vCPUs (Intel Xeon).", "Our DFT code, r²SCAN DFPT Γ-point phonons, permittivity and Born charges with their ground state (28 atoms, 48 k-points, further k-points of its own for the field's response): 1.9 min on 16 vCPUs (Intel Xeon).", "pydefect, finite-size charge corrections, 10 runs: 2 to 4 s each on 4 vCPUs (AMD EPYC), summing to 28 s.", "Its runs, timed or not, include those on the perfect crystal, and the semilocal search for the defect's structures."]}}